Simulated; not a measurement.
{"formula": "ZnS", "space_group": "P3m1", "property": "refractive index and optical absorption", "method": {"name": "r²SCAN by independent particles, moved to HSE06's gap, without excitons, local fields, phonons or spin–orbit coupling", "program": "dft", "known_error": "In our tests on 54 crystals with direct gaps over 1.2 eV, it missed the refractive index measured below the gap by 3% on average, while Abbe numbers were about a quarter too high, and absorption near the edge was often only half the measured."}, "notes": ["The onsets share the error of HSE06's gap. In our tests on 150 semiconductors to which it gave 1 to 4 eV, HSE06 missed the measured gap by 0.3 eV on average, and was up to about 1 eV too narrow in ionic ones.", "The remaining notes are on the crystal's structure and ground state.", "The gap in r²SCAN is typically 20 to 30% too narrow, by our tests."], "structure": {"cell": {"a": 3.811, "c": 49.799}, "sites": [["Zn", "1a", 0, 0, 0], ["Zn", "1a", 0, 0, 0.1251], ["Zn", "1a", 0, 0, 0.2503], ["Zn", "1a", 0, 0, 0.4377], ["Zn", "1a", 0, 0, 0.6252], ["Zn", "1a", 0, 0, 0.8126], ["Zn", "1b", "1/3", "2/3", 0.0626], ["Zn", "1b", "1/3", "2/3", 0.3127], ["Zn", "1b", "1/3", "2/3", 0.5002], ["Zn", "1b", "1/3", "2/3", 0.6876], ["Zn", "1b", "1/3", "2/3", 0.8751], ["Zn", "1c", "2/3", "1/3", 0.1877], ["Zn", "1c", "2/3", "1/3", 0.3752], ["Zn", "1c", "2/3", "1/3", 0.5627], ["Zn", "1c", "2/3", "1/3", 0.7501], ["Zn", "1c", "2/3", "1/3", 0.9375], ["S", "1a", 0, 0, 0.0469], ["S", "1a", 0, 0, 0.172], ["S", "1a", 0, 0, 0.2971], ["S", "1a", 0, 0, 0.4846], ["S", "1a", 0, 0, 0.672], ["S", "1a", 0, 0, 0.8594], ["S", "1b", "1/3", "2/3", 0.1095], ["S", "1b", "1/3", "2/3", 0.3596], ["S", "1b", "1/3", "2/3", 0.547], ["S", "1b", "1/3", "2/3", 0.7345], ["S", "1b", "1/3", "2/3", 0.9219], ["S", "1c", "2/3", "1/3", 0.2346], ["S", "1c", "2/3", "1/3", 0.4221], ["S", "1c", "2/3", "1/3", 0.6095], ["S", "1c", "2/3", "1/3", 0.797], ["S", "1c", "2/3", "1/3", 0.9844]], "relaxed_in": "r²SCAN", "starting_structure": "a calculated one from the Materials Project"}, "values": {"refractive_index_at_long_wavelengths": 2.28, "electronic_permittivity": 5.21, "refractive_index_at_589_nm": 2.37, "birefringence_at_long_wavelengths": 0.002, "birefringence_at_589_nm": 0.002, "abbe_number": 20, "onset_of_direct_absorption_at_1_per_μm_eV": 3.41, "onset_above_band_gap_eV": 0.03, "onset_of_direct_absorption_at_10_per_μm_eV": 4.57, "direct_absorption_at_589_nm_per_μm": 0, "efficiency_of_an_ideal_solar_cell_0.5_μm_thick_by_direct_absorption_percent": 1.6}, "measured": ["Measured on ZnS (phase not stated): electronic permittivity 5.13.", "Measured on ZnS (F-43m): electronic permittivity 5.13.", "Measured on ZnS (phase not stated): electronic permittivity 5.17.", "Measured on ZnS (phase not stated): refractive index 2.35 (visible to near-IR).", "Measured on ZnS (phase not stated): refractive index 2.37 (single value).", "Measured on ZnS (phase not stated): refractive index 2.356 (298 K).", "Measured on ZnS (wurtzite, P63mc): size of the birefringence 0.02.", "Measured on ZnS (wurtzite, P63mc): size of the birefringence 0.004 (single crystal, at 1400 nm)."], "ground_state": {"method": "r²SCAN", "program": "dft", "energy_above_hull_meV_per_atom": 0, "magnetic_order": "none"}, "notes_on_the_results": {"notes": ["Every transition is moved up by 0.67 eV, which makes the least direct gap 3.38 eV, as in HSE06. That is also its band gap.", "The transition across r²SCAN's least direct gap, at Γ, is allowed: its Kane energy 2|p|²/m is 10.81 eV, as a mean over polarisations. That is summed over the 3 transitions within about 0.03 eV of the lowest.", "The polarisations' onsets lie close together: their spread, from where one reaches 1 per μm to where all do, is 0.01 eV.", "Up to 10 eV, the mean ε₂, smoothed, has peaks of 17 at 7.1 eV and 9.0 at 8.6 eV."]}, "run_times": {"this_property": ["HSE06 single point with band energies (32 atoms, 36 k-points, bands at 1 k-point): 77 s on 32 vCPUs (AMD EPYC).", "r²SCAN single point with independent-particle optics, 2 runs (32 atoms, 64 k-points): 28 s (1 k-point for the optics, 57 empty bands) and 20 min (121 empty bands) on 16 vCPUs (AMD EPYC).", "Together these used 6.1 vCPU-hours."]}}